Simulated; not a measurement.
{"material": "antimonene on SnS₂", "family": "stacked monolayers of unlike semiconductors", "design": {"first": "SnS2", "second": "antimonene"}, "what": "The band offsets of one monolayer on another. The barrier for an electron is the second sheet's conduction edge less the first's, and for a hole the first's valence edge less the second's. Where a sheet's two faces are of different elements, the one named last faces the other sheet. A polar sheet's free structure may be given either way up. No sheet's stability was tested. Structures are Cartesian, in Å.", "method": "Each free sheet is relaxed in r²SCAN+rVV10 within its structure type, after a rough relaxation in PBEsol. Its band edges against the vacuum are HSE06's, with r²SCAN's shift by spin–orbit coupling. A slightly strained common cell, relaxed in r²SCAN+rVV10, adds the dipole that joining makes. It stands for a twisted or incommensurate stack, on which the spacing and binding depend. The sheets' mixing of states and screening of each other are left out, as are excitons, and an alloy is one ordered cell. All is in VASP, without spin polarisation.", "check_against_measurements": {"summary": "No barrier for electrons was scored against a measurement in this family. Five between dichalcogenides of Mo, W or Pt were missed by 0.07 eV on average (Baranowski 2017, Li 2021, Catanzaro 2023, Zhao 2024, Zhang 2025). The one that was found for another sheet, from MoS₂ into BN, is converted from two measurements for holes that disagree (Xing 2020, Huberich 2026), and the calculation is 1.3 eV under their mean. The barrier for holes failed its check, mostly through doubtful measurements that it missed by up to 2.8 eV, as from WSe₂ into SnS₂ (Zribi 2019). It was 0.4 to 0.5 eV too small into BN from three dichalcogenides (Ulstrup 2019, Sushko 2020, Magorrian 2022), and 0.4 too large from MoSe₂ into PbI₂ (Xiao 2020). From WS₂ into GaS it is 0.97 eV, against 0.58 for stoichiometric GaS and 0.92 for a sulphur-poor film (Lu 2021). The least change below is a guess from those misses. No binding energy was checked.", "properties": {"barrier for electrons": {"bar": "unchecked", "least_change_taken_as_resolved": "0.6 eV"}}, "failed": {"barrier for holes": "an error in a change of 1.12 eV, against a bar of 0.35 and 1.07 for predicting no change, mostly through three doubtful measurements among nine"}}, "caution": "Some of these results are doubtful; see the notes after them.", "first": {"name": "SnS2", "formula": "SnS2", "structure_type": "octahedra, like CdI₂", "edges_against_the_facing_vacuum_eV": {"r2SCAN": {"valence": -7.094, "conduction": -5.125}, "HSE06": {"valence": -7.396, "conduction": -4.936}, "HSE06_with_spin_orbit_shift": {"valence": -7.391, "conduction": -4.934}}, "edges_in_this_cell's_zone": ["0.28 Å⁻¹ from Γ", "M"], "gap_eV": 2.457, "least_direct_gap_eV": 2.74, "vacuum_rise_from_far_to_facing_side_eV": 0.0, "before_relaxing": {"symbols": ["S", "Sn", "S"], "cell": [[3.4892, 0.0, 0.0], [-1.7446, 3.021736, 0.0], [0.0, 0.0, 16.753491]], "positions": [[-0.0, 2.014491, 7.0], [0.0, 0.0, 8.376745], [1.7446, 1.007245, 9.753491]]}, "relaxed": {"symbols": ["S", "Sn", "S"], "cell": [[3.656027, 0.0, 0.0], [-1.828014, 3.166213, 0.0], [0.0, 0.0, 16.933342]], "positions": [[-0.0, 2.110808, 7.0], [-0.0, 0.0, 8.466671], [1.828014, 1.055404, 9.933342]]}}, "second": {"name": "antimonene", "formula": "Sb", "structure_type": "a buckled honeycomb", "edges_against_the_facing_vacuum_eV": {"r2SCAN": {"valence": -5.048, "conduction": -3.543}, "HSE06": {"valence": -5.178, "conduction": -3.441}, "HSE06_with_spin_orbit_shift": {"valence": -4.907, "conduction": -3.442}}, "edges_in_this_cell's_zone": ["Γ", "0.59 Å⁻¹ from Γ"], "gap_eV": 1.466, "least_direct_gap_eV": 1.919, "vacuum_rise_from_far_to_facing_side_eV": -0.0, "before_relaxing": {"symbols": ["Sb", "Sb"], "cell": [[4.292, 0.0, 0.0], [-2.146, 3.716981, 0.0], [0.0, 0.0, 15.506512]], "positions": [[0.0, 0.0, 7.0], [0.0, 2.477987, 8.506512]]}, "relaxed": {"symbols": ["Sb", "Sb"], "cell": [[4.071427, 0.0, 0.0], [-2.035714, 3.525959, 0.0], [0.0, 0.0, 15.631252]], "positions": [[0.0, 0.0, 7.0], [0.0, 2.35064, 8.631252]]}}, "alignment": "type II or III, which this method doesn't settle. In the free sheets the conduction edge of SnS₂ is 0.03 eV below the valence edge of antimonene, and with the dipole it is 0.03 eV above", "barriers_from_first_into_second_eV": {"electron": 1.44, "hole": -2.432}, "stack": {"principal_strains": [[-0.0089, -0.0089], [0.0091, 0.0091]], "spacing_A": 3.61, "rigid_binding_meV_per_A2": 11.54, "rise_of_second_sheet_by_the_dipole_eV": -0.052, "before_relaxing": {"symbols": ["S", "Sn", "S", "S", "Sn", "S", "S", "Sn", "S", "S", "Sn", "S", "S", "Sn", "S", "S", "Sn", "S", "S", "Sn", "S", "S", "Sn", "S", "S", "Sn", "S", "Sb", "Sb", "Sb", "Sb", "Sb", "Sb", "Sb", "Sb", "Sb", "Sb", "Sb", "Sb", "Sb", "Sb"], "cell": [[10.870474, 0.0, 0.0], [-5.435238, 9.414108, 0.0], [0.0, 0.0, 22.488594]], "positions": [[0.0, 2.092023, 7.0], [0.0, 0.0, 8.466671], [1.811746, 1.046012, 9.933342], [-1.811746, 5.230059, 7.0], [-1.811746, 3.138036, 8.466671], [0.0, 4.184048, 9.933342], [-3.623492, 8.368096, 7.0], [-3.623492, 6.276072, 8.466671], [-1.811746, 7.322084, 9.933342], [3.623491, 2.092023, 7.0], [3.623491, 0.0, 8.466671], [5.435237, 1.046012, 9.933342], [1.811745, 5.230059, 7.0], [1.811745, 3.138036, 8.466671], [3.623491, 4.184048, 9.933342], [-1e-06, 8.368096, 7.0], [-1e-06, 6.276072, 8.466671], [1.811745, 7.322084, 9.933342], [7.246983, 2.092023, 7.0], [7.246983, 0.0, 8.466671], [9.058729, 1.046012, 9.933342], [5.435237, 5.230059, 7.0], [5.435237, 3.138036, 8.466671], [7.246983, 4.184048, 9.933342], [3.623491, 8.368096, 7.0], [3.623491, 6.276072, 8.466671], [5.435237, 7.322084, 9.933342], [8.074624, 2.859745, 15.488594], [6.521699, 1.066581, 13.857342], [4.968774, 5.54949, 15.488594], [3.415849, 3.756327, 13.857342], [4.192312, 1.514873, 15.488594], [-2.795851, 9.135817, 13.857342], [1.862924, 8.239236, 15.488594], [0.309999, 6.446072, 13.857342], [1.086462, 4.204618, 15.488594], [-0.466463, 2.411454, 13.857342], [0.31, 0.17, 15.488594], [4.19231, 7.790944, 13.857342], [-2.019388, 6.894363, 15.488594], [7.29816, 5.101199, 13.857342]]}, "relaxed": {"symbols": ["S", "Sn", "S", "S", "Sn", "S", "S", "Sn", "S", "S", "Sn", "S", "S", "Sn", "S", "S", "Sn", "S", "S", "Sn", "S", "S", "Sn", "S", "S", "Sn", "S", "Sb", "Sb", "Sb", "Sb", "Sb", "Sb", "Sb", "Sb", "Sb", "Sb", "Sb", "Sb", "Sb", "Sb"], "cell": [[10.870474, 0.0, 0.0], [-5.435238, 9.414108, 0.0], [0.0, 0.0, 22.198704]], "positions": [[-0.002835, 2.091454, 7.0038], [-0.000183, 0.000582, 8.481731], [1.807033, 1.052482, 9.966287], [-1.812024, 5.230824, 7.005817], [-1.811633, 3.136263, 8.48148], [0.000821, 4.186273, 9.967311], [-3.622818, 8.3718, 7.004561], [-3.624167, 6.277055, 8.481265], [-1.812842, 7.32, 9.968911], [3.620668, 2.091773, 7.000839], [3.622029, 0.00041, 8.482477], [5.424292, 1.046923, 9.959325], [1.807773, 5.230543, 7.003801], [1.810404, 3.13687, 8.479363], [3.627584, 4.190434, 9.950559], [0.001449, 8.36567, 7.006237], [-0.000178, 6.276129, 8.486358], [1.817168, 7.325716, 9.966879], [7.248516, 2.087466, 7.001493], [7.248257, 0.000224, 8.482587], [9.056935, 1.042458, 9.968824], [5.437283, 5.232778, 7.0], [5.435332, 3.137638, 8.474148], [7.245024, 4.172114, 9.95668], [3.626361, 8.368407, 7.003744], [3.624523, 6.277483, 8.478263], [5.444212, 7.320087, 9.963564], [8.077896, 2.862431, 15.193018], [6.528774, 1.065864, 13.574385], [4.967702, 5.55205, 15.19483], [3.412815, 3.750572, 13.584201], [4.195125, 1.509107, 15.195931], [-2.792342, 9.131313, 13.56895], [1.860249, 8.237208, 15.195525], [0.306822, 6.445383, 13.567083], [1.082666, 4.205676, 15.195708], [-0.464936, 2.411607, 13.567306], [0.311129, 0.169345, 15.189523], [4.185275, 7.79307, 13.570937], [-2.016017, 6.896194, 15.198704], [7.300109, 5.110335, 13.577227]]}}, "notes_on_the_results": {"warnings": ["Whatever its alignment is said to be, the junction has next to no gap, by HSE06's or r²SCAN's edges or at the k-points of the strained stack. Electrons can then cross between the sheets, which the stack's coarse k-mesh counts badly, so the dipole, the barriers and the type of alignment are unreliable."]}, "run_times": ["r²SCAN+rVV10 relaxation of a free sheet in VASP, on 9×9 k-points (3 atoms): 256 s on 16 vCPUs (AMD EPYC).", "r²SCAN and HSE06 bands of a free sheet in VASP, on 18×18 k-points (3 atoms): 174 s on 16 vCPUs (Intel Xeon).", "r²SCAN bands of a free sheet with spin–orbit coupling in VASP, on 36×36 k-points (3 atoms): 240 s on 16 vCPUs (Intel Xeon).", "r²SCAN+rVV10 relaxation of a free sheet in VASP, on 8×8 k-points (2 atoms): 122 s on 16 vCPUs (AMD EPYC).", "r²SCAN and HSE06 bands of a free sheet in VASP, on 12×12 k-points (2 atoms): 105 s on 16 vCPUs (AMD EPYC).", "r²SCAN bands of a free sheet with spin–orbit coupling in VASP, on 24×24 k-points (2 atoms): 168 s on 16 vCPUs (AMD EPYC).", "r²SCAN+rVV10 search for the stack's spacing in VASP, on 2×2 k-points (41 atoms): 3,203 s on 16 vCPUs (AMD EPYC).", "r²SCAN+rVV10 relaxation of the stack in VASP, on 2×2 k-points (41 atoms): 1,095 s on 16 vCPUs (AMD EPYC).", "r²SCAN+rVV10 energy and dipole of the stack in VASP, on 2×2 k-points (41 atoms): 538 s on 16 vCPUs (AMD EPYC).", "r²SCAN+rVV10 energy and dipole of the stack's lower sheet in VASP, on 2×2 k-points (27 atoms): 332 s on 16 vCPUs (AMD EPYC).", "r²SCAN+rVV10 energy and dipole of the stack's upper sheet in VASP, on 2×2 k-points (14 atoms): 211 s on 16 vCPUs (AMD EPYC)."]}